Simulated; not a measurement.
{"formula": "Ca2MnNb2O8", "space_group": "C2/c", "property": "orbital make-up of the electronic states", "method": {"name": "r²SCAN+U (U = 1.7 eV on Mn), with Löwdin's projections of the states", "program": "our DFT code", "known_error": "In our tests on eleven compounds of Cr to Ni, VASP's U, which acts on other orbitals than our DFT code's, gave the d states 1 to 9 points more of the valence edge, in one made the lowest empty state another band's, and moved the d states' centre up by up to 0.4 eV and the anion's p down by up to 0.6 in the five where those were compared, while another choice of orbitals often changes a share by 10 to 60% of itself."}, "notes": ["Our DFT code projects the states on free atoms' orbitals, made orthogonal by Löwdin's method, and our own script averages over energy, so counts and shares are approximate.", "A shell's centre is the mean energy of the middle 80% of its filled states, over all its element's atoms, and its marks are the means around their 10% and 90% points. Its count includes its share of the bonds, so a formally empty shell has one too.", "What a shell has below the lowest energy that is counted, as in the 2s bands of N, O and F, is left out, so its count can be short.", "Energies are from the valence-band top, and states are counted down to −12 eV. A shell may have gaps between its marks, so its centre is a mean and needn't be a level. Weight in a distant band can pull a mark far out, and the centre too.", "The U lowers the filled states of the shell that it acts on and raises the empty ones, so these figures depend on its size.", "The shares of the highest filled and the lowest empty state are means over any states that are degenerate with them. Those within 0.3 eV can differ, since a flatter band nearby can outweigh that state.", "The rest of the states lies in shells that aren't named, such as most elements' outer s, or in no orbital, as between the atoms. Most metals' empty p shells aren't projected on, so their neighbours' counts and shares take in part of that weight.", "The empty d shell of Ca is projected on for the shares, and not for the counts.", "The d shell of Ca is wide enough to take in part of the neighbours' states, so its weight in the filled states can be too high.", "The remaining notes are on the crystal's structure and ground state.", "In our tests on oxides of divalent Mn or Ni, the gap in r²SCAN with a U was mostly too narrow, by up to 1.8 eV.", "r²SCAN+U can choose the wrong magnetic order, or give one to a crystal that really has none."], "structure": {"cell": {"a": 19.029, "b": 6.287, "c": 5.468, "beta": 91.53}, "sites": [["Ca", "8f", 0.2093, 0.1846, 0.2439], ["Mn", "4e", 0, 0.146, 0.25], ["Nb", "8f", 0.1132, 0.3475, 0.7571], ["O", "8f", 0.0581, 0.1506, 0.5905], ["O", "8f", 0.0721, 0.3757, 0.0889], ["O", "8f", 0.1842, 0.4406, 0.51], ["O", "8f", 0.1843, 0.1481, 0.8453]], "relaxed_in": "r²SCAN+U (U = 1.7 eV on Mn)", "starting_structure": "a calculated one from the Materials Project"}, "values": {"filled_shells": {"Mn 3d": {"electrons_per_atom": 5.1, "centre_eV": -2.29, "lower_mark_eV": -4.7, "upper_mark_eV": -0.3}, "Nb 4d": {"electrons_per_atom": 2.5, "centre_eV": -4.49, "lower_mark_eV": -5.4, "upper_mark_eV": -2.6}, "O 2p": {"electrons_per_atom": 5.0, "centre_eV": -3.13, "lower_mark_eV": -5.1, "upper_mark_eV": -1.5}}, "shares_within_0.3_eV_of_the_valence_band_top_percent": {"Mn 3d": 48, "O 2p": 40, "Nb 4d": 7, "Ca 3d": 1, "the rest": 4}, "shares_within_0.3_eV_of_the_conduction_band_bottom_percent": {"Nb 4d": 72, "O 2p": 18, "Ca 3d": 3, "Mn 3d": 2, "the rest": 5}, "shares_of_the_highest_filled_state_percent": {"Mn 3d": 46, "O 2p": 44, "Nb 4d": 5, "Ca 3d": 1, "the rest": 4}, "shares_of_the_lowest_empty_state_percent": {"Nb 4d": 70, "O 2p": 18, "Mn 3d": 4, "Ca 3d": 3, "the rest": 6}}, "ground_state": {"method": "r²SCAN+U", "program": "our DFT code", "energy_above_hull_meV_per_atom": 70, "magnetic_order": "antiferromagnetic"}, "run_times": {"this_property": ["Our DFT code, r²SCAN+U single point with density of states, 2 runs (52 atoms, 45 k-points, 300-point k-mesh for the density of states, spin-polarised): 5.9 to 6.2 min each on 16 vCPUs (AMD EPYC).", "Of these, the runs added for the analysis of the shells (methods run: r²SCAN+U) used 94 vCPU-minutes.", "Of these, the runs added for the analysis of the band edges (methods run: r²SCAN+U) used 1.7 vCPU-hours.", "A calculation may also rest on runs that weren't added for it."]}}